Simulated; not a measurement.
{"formula": "Mg2AgIn", "space_group": "P4/mmm", "property": "orbital make-up of the electronic states", "method": {"name": "r²SCAN, with Löwdin's projections of the states", "program": "our DFT code", "known_error": "In our tests on 61 crystals, our DFT code and VASP agreed within 0.05 eV on a centre and 1 point on a share nine times in ten, but another choice of orbitals often changes a share by 10 to 60% of itself, and typically moves a centre by 0.1 eV, or by 0.3 for an early metal's d and 0.7 for a metal's p."}, "notes": ["Our DFT code projects the states on free atoms' orbitals, made orthogonal by Löwdin's method, and our own script averages over energy, so counts and shares are approximate.", "A shell's centre is the mean energy of the middle 80% of its filled states, over all its element's atoms, and its marks are the means around their 10% and 90% points. Its count includes its share of the bonds, so a formally empty shell has one too.", "Energies are from the Fermi level, and states are counted down to −12 eV, or −17 for In 5s and In 5p. A shell may have gaps between its marks, so its centre is a mean and needn't be a level. Weight in a distant band can pull a mark far out, and the centre too.", "Densities of states are of both spins, and are converged to about 5%, except beside narrow peaks and in dips. Those at the Fermi level are averaged over about 0.1 eV, so beside a steep edge they take in its tail.", "These states are calculated without spin–orbit coupling, which would split In 5p."], "caution": "Some of these results are doubtful; see the notes after them.", "values": {"filled_shells": {"Ag 4d": {"electrons_per_atom": 9.9, "centre_eV": -5.61, "lower_mark_eV": -6.1, "upper_mark_eV": -5.0}, "In 5s": {"electrons_per_atom": 1.5, "centre_eV": -5.48, "lower_mark_eV": -8.5, "upper_mark_eV": -1.5}, "In 5p": {"electrons_per_atom": 2.9, "centre_eV": -3.02, "lower_mark_eV": -6.7, "upper_mark_eV": -0.7}}, "states_at_the_fermi_level_per_eV_per_atom": 0.31, "mean_states_per_eV_per_atom_in_ranges_from_the_fermi_level": {"−1.5 to 0 eV": 0.29, "−0.3 to 0 eV": 0.29, "0 to 0.3 eV": 0.33, "0 to 1.5 eV": 0.34}, "shares_at_the_fermi_level_percent": {"In 5p": 32, "In 5s": 10, "Ag 4d": 2, "the rest": 56}, "states_at_the_fermi_level_per_eV_per_atom_of_its_element": {"Ag 4d": 0.027, "In 5s": 0.12, "In 5p": 0.39}}, "structure": {"cell": {"a": 3.336, "c": 7.307}, "sites": [["Mg", "2g", 0, 0, 0.221], ["Ag", "1c", 0.5, 0.5, 0], ["In", "1d", 0.5, 0.5, 0.5]], "relaxed_in": "r²SCAN", "starting_structure": "a calculated one from the Alexandria database"}, "ground_state": {"method": "r²SCAN", "program": "our DFT code", "energy_above_hull_meV_per_atom": 16, "magnetic_order": "none"}, "notes_on_the_results": {"notes": ["Within 1.5 eV of the Fermi level the density of states, per eV and atom and averaged over about 0.1 eV, is highest (0.37) at +1.00 eV. Within 1.5 eV of the Fermi level it is lowest (0.27) at −1.05 eV.", "The rest of the states lies in shells that aren't named, such as most elements' outer s, or in no orbital, as between the atoms. At the Fermi level it is so large that the named shells are a poor description. Most metals' empty p shells aren't projected on, so their neighbours' counts and shares take in part of that weight.", "The remaining notes are on the crystal's structure and ground state.", "The crystal's relaxation began in space group Pmmm with 4 atoms in the primitive cell, and ended within 0.03 Å of the higher symmetry of space group P4/mmm."]}, "run_times": {"this_property": ["Our DFT code, r²SCAN single point with density of states (4 atoms, 605 k-points, 3,600-point k-mesh for the density of states): 17 s on 4 vCPUs (AMD EPYC)."]}}